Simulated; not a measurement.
{"formula": "C30H38O6", "space_group": "P-1", "property": "effective masses", "method": {"name": "r²SCAN+rVV10 without spin–orbit coupling or phonons, as the bare bands' conductivity masses, averaged over each edge's carriers at 300 K", "program": "The DFT code and BoltzTraP2 26.3.1"}, "notes": ["A carrier's mass is the harmonic mean over directions.", "The distance to the next band is the least at one k-point, among the states within 0.1 eV of the edge.", "Values are capped at 50 mₑ. A heavier mass is only rough, and the interpolation's noise can make it far too light.", "Coordinates of k are in the reciprocal axes of the conventional cell.", "The remaining notes are on the crystal's structure and ground state.", "In a crystal of molecules, the gap in r²SCAN+rVV10 was typically 35 to 45% narrower than by G₀W₀ in our tests."], "caution": "Some of these results are doubtful; see the notes after them.", "values": {"electron_mass_mₑ": 2.0, "electron_masses_by_direction_mₑ": {"along b": 0.67, "at 4° from a": "over 50", "normal to the ab plane": "over 50"}, "electron_density_of_states_mass_mₑ": 5.4, "effective_density_of_conduction_states_at_300_K_per_cm3": 3.2e+20, "conduction_bottom_at": "Γ", "distance_to_the_next_conduction_band_eV": 1.23, "hole_mass_mₑ": 4.8, "hole_masses_by_direction_mₑ": {"at 12° from the normal to the ac plane": 1.9, "at 11° from [101]": 11, "at 20° from a": "over 50"}, "hole_density_of_states_mass_mₑ": 7.6, "effective_density_of_valence_states_at_300_K_per_cm3": 5.2e+20, "valence_top_at": "zone-boundary point k = (0, 0.5, 0)", "distance_to_the_next_valence_band_eV": 0.23}, "structure": {"cell": {"a": 7.806, "b": 8.133, "c": 10.936, "alpha": 92.77, "beta": 112.13, "gamma": 94.59}, "sites": [["C", "2i", 0.0612, 0.0699, 0.4939], ["C", "2i", 0.0872, 0.2194, 0.5653], ["C", "2i", 0.1446, 0.5567, 0.7023], ["C", "2i", 0.1775, 0.7125, 0.7688], ["C", "2i", 0.2046, 0.3523, 0.5468], ["C", "2i", 0.2238, 0.5352, 0.1789], ["C", "2i", 0.2342, 0.5165, 0.6174], ["C", "2i", 0.2359, 0.2823, 0.037], ["C", "2i", 0.2535, 0.0362, 0.8951], ["C", "2i", 0.3032, 0.832, 0.7507], ["C", "2i", 0.295, 0.7164, 0.2253], ["C", "2i", 0.3084, 0.4625, 0.0864], ["C", "2i", 0.3229, 0.2149, 0.9442], ["C", "2i", 0.3573, 0.6389, 0.5986], ["C", "2i", 0.3919, 0.7941, 0.6642], ["H", "2i", 0.0147, 0.2331, 0.6311], ["H", "2i", 0.0447, 0.4669, 0.7161], ["H", "2i", 0.0719, 0.5224, 0.127], ["H", "2i", 0.0839, 0.2708, 0.9857], ["H", "2i", 0.1039, 0.7403, 0.8324], ["H", "2i", 0.103, 0.0206, 0.8377], ["H", "2i", 0.2188, 0.1555, 0.4167], ["H", "2i", 0.2358, 0.7672, 0.2932], ["H", "2i", 0.2532, 0.4623, 0.2649], ["H", "2i", 0.2654, 0.2074, 0.122], ["H", "2i", 0.2618, 0.7931, 0.1414], ["H", "2i", 0.2854, 0.9579, 0.9782], ["H", "2i", 0.2812, 0.5365, 0.001], ["H", "2i", 0.2936, 0.2889, 0.859], ["H", "2i", 0.427, 0.6098, 0.5327], ["H", "2i", 0.4462, 0.7319, 0.2768], ["H", "2i", 0.46, 0.4723, 0.1375], ["H", "2i", 0.4743, 0.2265, 0.9952], ["H", "2i", 0.486, 0.8899, 0.65], ["O", "2i", 0.1424, 0.0423, 0.4098], ["O", "2i", 0.2855, 0.3277, 0.4677], ["O", "2i", 0.3474, 0.9861, 0.8113]], "relaxed_in": "r²SCAN+rVV10", "starting_structure": "a measured one from the Crystallography Open Database"}, "ground_state": {"method": "r²SCAN+rVV10", "program": "dft", "energy_above_hull_meV_per_atom": 146, "magnetic_order": "none"}, "notes_on_the_results": {"notes": ["Electrons, whose edge lies at Γ: 0.67 mₑ along b, 100 at 4° from a and 570 normal to the ab plane, with a harmonic mean of 2.00. Their density-of-states mass, with all bands and valleys, is 5.44 mₑ. At the edge's own wavevector, the next band lies 1.38 eV higher. Among the states within 0.1 eV of the edge, that vertical distance falls to about 1.23 eV.", "Holes, whose edge lies at the zone-boundary point k = (0, 0.5, 0): 1.87 mₑ at 12° from the normal to the ac plane, 11.0 at 11° from [101] and 3900 at 20° from a, with a harmonic mean of 4.78. Their density-of-states mass, with all bands and valleys, is 7.59 mₑ. At the edge's own wavevector, the next band lies 0.39 eV lower. Among the states within 0.1 eV of the edge, that vertical distance falls to about 0.23 eV.", "The remaining notes are on the crystal's structure and ground state.", "Its volume ends 6% smaller than in the measured structure from which it began. The calculation leaves out thermal and zero-point expansion."], "on_the_method": {"known_error": "We have no test on crystals of molecules or on bands as narrow as its holes', whose masses depend strongly on the functional, and whose real carriers often hop as small polarons."}}, "run_times": {"this_property": ["r²SCAN+rVV10 single point with band energies, 5 runs (74 atoms, 18 k-points): from 11 s (bands at 50 k-points) to 42 s (bands at 320 k-points) on 16 vCPUs (AMD EPYC), summing to 2.4 min.", "BoltzTraP2, band interpolation and Boltzmann transport (74 atoms, 3 bands, 576 irreducible k-points): 3 s on 4 vCPUs (AMD EPYC).", "Together these used 38 vCPU-minutes."]}}